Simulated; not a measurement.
{"formula": "La2TaPt3Si4", "space_group": "P-4m2", "property": "relaxed structure and formation energy", "method": {"name": "r²SCAN", "program": "dft", "known_error": "On alloys and other crystals with few anions or none in our tests, it missed measured formation enthalpies by 0.05 eV per atom and volumes by 1.5% on average. Its competing phases and elements may have used any of our builds. Put on one zero, their energies agreed within 0.13 meV per atom in nine of ten, but about one magnetic run in fifty ended in another state."}, "notes": ["A learned potential took the relaxation's first steps, and DFT finished it. No distortion of lower symmetry was looked for, except any that an order of spins or orbitals brings, so the crystal may be unstable against one.", "The values with spin–orbit coupling rest on a further run, with no atom moved. All the others leave it out.", "The hull is built from a list of measured and predicted phases of these elements, in the same method. Most of those were relaxed by a learned potential and then loosely by DFT, which in a few left the potential's cell as it was.", "In our tests the cohesive energies of 22 transition metals missed by 0.4 eV per atom on average, and a compound carries its elements' errors in proportion.", "The states at the Fermi level are averaged over about 0.1 eV.", "A label such as Pt1 counts that element's sites, in the structure's order.", "Our list of phases has no other structure of this formula, so none was compared."], "values": {"formation_energy_eV_per_atom": -1.047, "energy_above_hull_meV_per_atom": 55, "cohesive_energy_eV_per_atom": 6.2, "band_gap_eV": 0.0, "states_at_fermi_level_per_eV_per_atom": 0.36, "unenhanced_sommerfeld_coefficient_mJ_per_K2_per_mol_of_atoms": 0.84, "density_g_per_cm3": 10.24, "volume_Å3_per_atom": 18.75, "magnetic_order": "none", "formation_energy_with_spin_orbit_eV_per_atom": -1.043, "band_gap_with_spin_orbit_eV": 0.0, "states_at_fermi_level_with_spin_orbit_per_eV_per_atom": 0.34, "dimensions_of_bonding": 3, "is_polar": false, "nearest_neighbours_Å": {"Pt–Si": 2.44, "Ta–Si": 2.58, "La–Si": 3.24}, "neighbours": {"La": "8 Si (4 at 3.24 and 4 at 3.27 Å), 6 Pt (4 at 3.27 and 2 at 3.45 Å) and 2 Ta at 3.45 Å", "Ta": "4 Si at 2.58 Å, 4 Pt at 3.01 Å and 4 La at 3.45 Å", "Pt1": "4 Si at 2.58 Å, 4 Ta at 3.01 Å and 4 La at 3.45 Å", "Pt2": "5 Si (4 at 2.44 and 1 at 2.51 Å) and 4 La at 3.27 Å", "Si1 and Si2": "4 Pt at 2.44 Å, 4 Si at 3.01 Å and 4 La at 3.24 Å", "Si3": "3 Pt (1 at 2.51 and 2 at 2.58 Å), 2 Ta at 2.58 Å and 4 La at 3.27 Å"}, "shortest_distances_of_other_pairs_Å": {"Pt–Pt": 3.84}, "lowest_mixture_of_other_formulas": [{"formula": "LaPt2Si2", "space_group": "P4/nmm", "share_of_atoms": 0.6, "formation_energy_eV_per_atom": -1.189, "structure_is_from": "the Materials Project"}, {"formula": "Ta5Si3", "space_group": "I4/mcm", "share_of_atoms": 0.16, "formation_energy_eV_per_atom": -0.669, "structure_is_from": "the Materials Project"}, {"formula": "La2PtSi3", "space_group": "P6/mmm", "share_of_atoms": 0.12, "formation_energy_eV_per_atom": -1.102, "structure_is_from": "our own calculations"}, {"formula": "LaPtSi", "space_group": "I4_1md", "share_of_atoms": 0.12, "formation_energy_eV_per_atom": -1.249, "structure_is_from": "the Materials Project"}], "energy_above_that_mixture_meV_per_atom": 55}, "structure": {"cell": {"a": 4.263, "c": 10.318}, "sites": [["La", "2g", 0, 0.5, 0.263], ["Ta", "1a", 0, 0, 0], ["Pt", "1b", 0.5, 0.5, 0], ["Pt", "2g", 0, 0.5, 0.6153], ["Si", "1c", 0.5, 0.5, 0.5], ["Si", "1d", 0, 0, 0.5], ["Si", "2g", 0, 0.5, 0.8588]], "relaxed_in": "r²SCAN", "before_relaxation": {"source": "a calculated one from the Alexandria database", "space_group": "P-4m2", "cell": {"a": 4.272, "c": 10.352}, "sites": [["La", "2g", 0, 0.5, 0.2627], ["Ta", "1a", 0, 0, 0], ["Pt", "1b", 0.5, 0.5, 0], ["Pt", "2g", 0, 0.5, 0.6167], ["Si", "1c", 0.5, 0.5, 0.5], ["Si", "1d", 0, 0, 0.5], ["Si", "2g", 0, 0.5, 0.8578]]}}, "notes_on_the_results": {"notes": ["The formation energy is relative to double hcp La, bcc Ta, fcc Pt and diamond Si.", "No lower state came from starting with parallel or opposed spins."]}, "run_times": {"relaxation_and_ground_state": ["The learned potential PET-MAD, first guess at the structure, which DFT may not use (10 atoms): 21 s on 4 vCPUs (Intel Xeon).", "r²SCAN single point, 9 runs (10 atoms): from 10 s (196 k-points, light settings) to 21 s (192 k-points, spin-polarised, light settings) on 4 vCPUs (AMD EPYC), summing to 2.3 min.", "r²SCAN single point, 3 runs (20 atoms, spin-polarised, light settings): from 16 s (100 k-points) to 23 s (128 k-points) on 16 vCPUs (AMD EPYC), summing to 58 s.", "r²SCAN relaxation (10 atoms, 196 k-points, 4 steps): 20 s on 4 vCPUs (AMD EPYC).", "r²SCAN single point with band energies (10 atoms, 256 k-points, bands at 126 k-points): 13 s on 16 vCPUs (AMD EPYC).", "r²SCAN single point with density of states (10 atoms, 147 k-points, 1,176-point k-mesh for the density of states): 20 s on 4 vCPUs (AMD EPYC).", "r²SCAN+SOC single point with density of states (10 atoms, 147 k-points, 1,176-point k-mesh for the density of states): 33 s on 16 vCPUs (AMD EPYC).", "Together these used 41 vCPU-minutes."]}}